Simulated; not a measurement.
{"formula": "Bi2SbTe3", "space_group": "P-3m1", "property": "band gap", "method": {"name": "HSE06, without phonons or spin–orbit coupling, but for the values that name the coupling", "program": "dft", "known_error": "In our tests HSE06 closed several narrow gaps, of up to 0.3 eV, and an optical one of 0.75 eV. A zero can also be false where the real crystal has a lower symmetry."}, "notes": ["The calculation keeps the crystal's symmetry, so it could miss a gap that needs orbitals or charges to order, or atoms to pair."], "caution": "The crystal's structure or ground state is in some doubt; see the notes after the results.", "values": {"band_gap_eV": 0.0, "band_gap_with_spin_orbit_eV": 0.0}, "structure": {"cell": {"a": 4.382, "c": 24.654}, "sites": [["Bi", "2c", 0, 0, 0.1299], ["Bi", "2d", "1/3", "2/3", 0.2955], ["Sb", "2d", "1/3", "2/3", 0.5304], ["Te", "2c", 0, 0, 0.3656], ["Te", "2d", "1/3", "2/3", 0.0603], ["Te", "2d", "1/3", "2/3", 0.7871]], "relaxed_in": "r²SCAN+rVV10", "starting_structure": "a calculated one from the Open Quantum Materials Database"}, "ground_state": {"method": "r²SCAN+rVV10", "program": "dft", "energy_above_hull_meV_per_atom": 7, "band_gap_eV": 0.0, "band_gap_with_spin_orbit_eV": 0.0, "magnetic_order": "none"}, "notes_on_the_results": {"notes": ["The bands touch, cross or nearly do, so any gap is under 0.05 eV.", "The band edges aren't followed once the gap has closed, so how far the bands overlap or have crossed is unknown.", "When HSE06 is made self-consistent with spin–orbit coupling, any gap is still under 0.05 eV.", "The remaining notes are on the crystal's structure and ground state.", "The ground state's bands, in r²SCAN+rVV10, touch or overlap only slightly, and that functional can close a real gap.", "Spin–orbit coupling takes the ground state's density of states at the Fermi level from 0.02 to 0.08 per eV per atom."]}, "run_times": {"this_property": ["HSE06 single point with band energies (12 atoms, 36 k-points, bands at 7 k-points): 50 s on 16 vCPUs (Intel Xeon 6975P-C).", "HSE06+SOC single point with band energies (12 atoms, 36 k-points, bands at 3 k-points): 10 min on 32 vCPUs (Intel Xeon).", "Together these used 5.7 vCPU-hours."]}}